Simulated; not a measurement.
{"step": "SiCl3F* → SiCl2F* + Cl*", "face": "HfSi(210)", "about": "Part of a network of reactions for the thermal atomic layer deposition of HfSi on itself. The slab was cut from the crystal at rev-vdW-DF2's lattice (a = 6.878, b = 3.778, c = 5.234 Å), and is 6.0 Å thick, with its lowest 42% of atoms held and Si outermost. In rev-vdW-DF2 it had the lowest surface energy of 39 endings of 9 low-index faces that aren't polar, each in its smallest cell, at chemical potentials midway between those of the film's equilibria with its two neighbouring solids. In rev-vdW-DF2's tests of this slab with Cl, CO and an adatom, a finer k-mesh than the energies' moved an energy of adsorption by up to 0.004 eV (0.2%), a wider cell (where the site was the same) by 0.009 eV (0.5%), and more held layers by 0.07 eV (4.1%), where the percentages are of those energies' mean size.", "method": "Plane-wave PAW DFT in our DFT code. rev-vdW-DF2 made the structures and vibrations, from starts that learned potentials proposed, and r²SCAN+rVV10, optB88-vdW and RPBE are single points on those structures. optB88-vdW is close kin to rev-vdW-DF2, so their agreement shows little, and RPBE has no dispersion, so it binds large fragments too weakly. A star marks what is adsorbed. Each fragment is alone in its cell on a clean face, where a film that grows is crowded and rough. Energies are electronic, with no zero-point energy unless they say so. The slab is Hf24Si24, with its lowest 20 atoms held, in a cell of 1.07 nm² by 25 Å, with a dipole correction. Its k-mesh is 2×2 shifted for structures and 3×3 for energies, which are extrapolated from a Gaussian smearing of 0.2 eV. Each energy had a search for lower electronic states. rev-vdW-DF2's also tested for a magnet, and the other methods have spin only where it found one. Wavenumbers are with the slab held still, so by the reduced mass the stretch of a bond to one of its atoms is too low, by up to about half where that atom is much the lighter. Reactants and products are each at their lowest found, and apart, from runs that aren't among those timed here. For a metal complex that any cycle doses, a whole silane, H2, O2, O3 and N2O, that is only among the forms in which it lands from the gas. Free molecules and solids were relaxed in rev-vdW-DF2 too, in cells and meshes of their own, and each method has one cutoff for them and the slab. Atoms count as bonded within 1.22 times the sum of their covalent radii plus 0.1 Å, and hollows of different stacking aren't told apart.", "search": "The learned potential PET-MAD began 18 scans and 40 guesses with the bonds half made, and refined the lowest, which it also tried at 24 other places. Another learned potential climbed from 32 copies of the lowest tops. DFT tried 3 of the lowest paths, and a lower one may exist. Moves between sites and conformers are taken to be faster than the step. One calculator jumped between all these structures, which is the likely cause of any warning on its trajectory's energy.", "known_errors": ["Against 15 barriers of small molecules on Ru, Rh, Ir and NiAl, derived from measurements (three are those of functionals that match molecular beams, one of them RPBE), the mean absolute error was 0.41 eV (46% of the mean size) in rev-vdW-DF2, 0.50 (55%) in r²SCAN+rVV10, 0.35 (39%) in optB88-vdW and 0.16 (18%) in RPBE. On average rev-vdW-DF2 put the 7 from the gas 0.56 eV (77%) too low, the 5 splittings on the surface 0.29 eV (31%) too low and the 3 recombinations 0.28 eV (22%) too high. In rev-vdW-DF2, 29 differences between them of over 0.2 eV (0.87 on average) were 58% off, and 86% had the right sign. So rev-vdW-DF2 missed our pass mark (0.2 eV and 25%, with differences under 50% off and 85% right in sign). RPBE met it. Trends between faces are barely tested. No measured case had a halogen, a precursor or a large ligand, or was on Mo or a silicide.", "A random 162 steps were searched again on PET-MAD alone, about three times as hard and from another seed. In rev-vdW-DF2 its top was over 0.1 eV lower (about 14% of a typical barrier) in 24, and that much higher in 11. Only 10 of the lower ones were converged saddles that lead to the products, and those were at most 0.5 eV lower.", "As a test of the program alone, VASP made r²SCAN+rVV10 single points on the same structures for 1099 steps of smaller fragments without spin. Its barriers differed from our DFT code's by a mean 0.004 eV (0.6% of their mean size), and by at most 0.03."], "outcome": "The top is a saddle that was converged on DFT's forces, with a negative curvature along its mode. DFT relaxations from its two sides gave the structures before and after it. Those could stop at 0.05 eV/Å, so either may be a shelf and no true minimum. The saddle's mode hardly changes the reacting Si–Cl distance, so it's mainly another motion, such as a turn, a slide or an approach to the slab.", "top_above_the_reactants_eV": {"rev-vdW-DF2": 0.18, "r²SCAN+rVV10": 0.24, "optB88-vdW": 0.2, "RPBE": 0.38, "range": "0.20 eV, 80% of their mean size (0.06 eV without RPBE)"}, "top_above_the_free_molecule_eV": {"rev-vdW-DF2": -0.43, "r²SCAN+rVV10": -0.41, "optB88-vdW": -0.49, "RPBE": 0.56, "range": "1.05 eV, 222% of their mean size (0.08 eV without RPBE)", "signs": "differ, but only by RPBE's"}, "reaction_energy_eV": {"rev-vdW-DF2": -2.15, "r²SCAN+rVV10": -2.03, "optB88-vdW": -2.16, "RPBE": -1.78, "range": "0.38 eV, 19% of their mean size (0.13 eV without RPBE)", "signs": "agree"}, "rates": {"about": "By transition-state theory, at kT/h over the highest in free energy of the top and the two sides, with no tunnelling, diffusion or count of equivalent paths. Where two fragments meet, a constant is per site, and is to be multiplied by both coverages. The adsorbate's atoms vibrate harmonically on a rigid slab, with imaginary modes and those under 50 cm⁻¹ raised to that, which understates the entropy of what is loosely bound.", "°C": [200, 300, 400], "forward": {"rev-vdW-DF2_zero_point_change_to_the_top_eV": -0.02, "rev-vdW-DF2_prefactor_over_the_top_at_300_°C_per_s": "1.7e+12", "log10_rate_constant_per_s": {"rev-vdW-DF2": [10.6, 10.9, 11.1], "r²SCAN+rVV10": [9.8, 10.3, 10.6], "optB88-vdW": [10.3, 10.7, 10.9], "RPBE": [8.4, 9.1, 9.6], "range": [2.2, 1.8, 1.5], "range_without_RPBE": [0.8, 0.6, 0.5]}}, "backward": {"rev-vdW-DF2_zero_point_change_to_the_top_eV": 0.02, "rev-vdW-DF2_prefactor_over_the_top_at_300_°C_per_s": "3.1e+12", "log10_rate_constant_per_s": {"rev-vdW-DF2": [-12.5, -8.1, -5.1], "r²SCAN+rVV10": [-11.9, -7.7, -4.7], "optB88-vdW": [-12.8, -8.4, -5.3], "RPBE": [-10.7, -6.7, -3.8], "range": [2.1, 1.7, 1.5], "range_without_RPBE": [0.9, 0.7, 0.6]}}, "from_the_gas": {"about": "Of an ideal gas that is trapped at every collision, and then either leaves or takes this step, on 15 sites a nm².", "collisions_per_site_and_s_at_10_Pa": [6500.0, 5900.0, 5500.0], "log10_chance_per_collision": {"rev-vdW-DF2": [-0.3, -0.6, -1.0], "r²SCAN+rVV10": [-0.4, -0.8, -1.1], "optB88-vdW": [-0.1, -0.3, -0.6], "RPBE": [-10.5, -9.2, -8.3], "range": [10.4, 8.9, 7.7], "range_without_RPBE": [0.3, 0.5, 0.5]}}}, "in_rev-vdW-DF2": {"apart": {"SiCl3F*": "Cl to 1 Hf", "Cl*": "Cl to 1 Hf", "SiCl2F*": "Si to 1 Hf; Cl to 1 Hf (×2)"}, "along_the_path": {"before": {"eV_against_the_top_on_the_structures_mesh": -0.16, "parting_Si2–Cl4_Å": 2.02, "bonded": "Cl to 1 Hf"}, "top": {"eV_against_the_top_on_the_structures_mesh": 0.0, "parting_Si2–Cl4_Å": 2.09, "bonded": "Cl to 1 Hf (×2)"}, "after": {"eV_against_the_top_on_the_structures_mesh": -0.98, "parting_Si2–Cl4_Å": 3.36, "bonded": "Si to 1 Si; Cl to 2 Hf; Cl to 1 Hf"}}, "at_the_top": {"bonds_to_the_slab_Å": {"Cl4–Hf(s)": [2.98], "Cl5–Hf(s)": [2.7]}, "own_bonds_Å": {"F1–Si2": 1.6, "Si2–Cl3": 2.05, "Si2–Cl4": 2.09, "Si2–Cl5": 2.12}, "bader_charge_e": -0.28, "bader_charges_e": {"F1": -0.84, "Si2": 2.77, "Cl3": -0.72, "Cl4": -0.76, "Cl5": -0.74}, "work_function_eV": {"clean": 4.4, "with_it": 4.57}, "d_band_centre_of_the_bonded_atoms_when_clean_eV": 1.42, "largest_move_of_a_slab_atom_Å": 0.08, "wavenumbers_cm-1": "86i 31 40 51 77 92 121 142 181 273 279 325 502 566 833", "structure_Å": "F1 0.00 0.00 4.41; Si2 -0.38 0.41 2.90; Cl3 -1.84 1.81 3.26; Cl4 -0.77 -1.50 2.15; Cl5 1.52 1.17 2.34; Hf(s) -0.60 -1.43 -0.83; Hf(s) 1.53 1.15 -0.37"}}, "notes": ["SiCl3F* is taken as it lands from the gas, with no full bond from its Si to the slab. A form with one may be much lower, and may be the one in which it lands on another face.", "In RPBE the reactant lies above the free molecule at this structure, so that method's rates here mean little."], "run_times": ["a search for a fragment's poses with the learned potential PET-MAD (53 atoms): 276 s on 16 vCPUs (AMD EPYC).", "a search for a step's saddles with the learned potential PET-MAD (53 atoms): 504 s on 16 vCPUs (Intel Xeon).", "rev-vdW-DF2 search for a saddle and its ends in our DFT code, with the learned potential PET-MAD choosing the steps, 2 runs (53 atoms): 361 to 1,043 s each on 16 vCPUs (AMD EPYC, Intel Xeon).", "rev-vdW-DF2 relaxation of a slab in our DFT code (48 atoms): 69 s on 16 vCPUs (Intel Xeon).", "rev-vdW-DF2 single point on a slab in our DFT code, with a search for lower electronic states, 3 runs (48 to 53 atoms): 46 to 300 s each on 16 vCPUs (AMD EPYC).", "r²SCAN+rVV10 single point on a slab in our DFT code, with a search for lower electronic states, 2 runs (48 to 53 atoms): 94 to 140 s each on 16 vCPUs (AMD EPYC).", "optB88-vdW single point on a slab in our DFT code, with a search for lower electronic states, 2 runs (48 to 53 atoms): 51 to 55 s each on 16 vCPUs (AMD EPYC, Intel Xeon).", "RPBE single point on a slab in our DFT code, with a search for lower electronic states, 2 runs (48 to 53 atoms): 33 to 64 s each on 16 vCPUs (AMD EPYC, Intel Xeon).", "searches for saddles and their ends with a learned potential, and not DFT (53 atoms): 6 s on one shared H100.", "rev-vdW-DF2 force constants of an adsorbate by finite differences in our DFT code (53 atoms): 285 s on 16 vCPUs (AMD EPYC)."]}